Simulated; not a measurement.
{"formula": "V3S5", "space_group": "P1", "property": "a calculation that gave no result", "of": {"calculation": "the phonons' Boltzmann equation", "settings": {"functional": "r2SCAN", "temperature": 300, "grain": 100}}, "method": {"name": "the phonons' Boltzmann equation, for the crystal as relaxed in r²SCAN", "program": "dft"}, "notes": ["The remaining notes are on the crystal's structure and ground state.", "r²SCAN can choose the wrong magnetic order, or give one to a crystal that really has none."], "caution": "The crystal's structure or ground state is in some doubt; see the notes after the results.", "structure": {"cell": {"a": 5.58, "b": 7.111, "c": 7.831, "alpha": 110.8, "beta": 97.17, "gamma": 104.93}, "sites": [["V", "1a", 0, 0, 0], ["V", "1a", 0.0706, 0.2906, 0.8007], ["V", "1a", 0.199, 0.3956, 0.3934], ["V", "1a", 0.4132, 0.8019, 0.7985], ["V", "1a", 0.6073, 0.1938, 0.1935], ["V", "1a", 0.7992, 0.5981, 0.5958], ["S", "1a", 0.0444, 0.652, 0.8917], ["S", "1a", 0.1025, 0.9419, 0.7042], ["S", "1a", 0.241, 0.0559, 0.2922], ["S", "1a", 0.3029, 0.3407, 0.1008], ["S", "1a", 0.4331, 0.4503, 0.6921], ["S", "1a", 0.4956, 0.7369, 0.498], ["S", "1a", 0.6396, 0.852, 0.0928], ["S", "1a", 0.7032, 0.1454, 0.8996], ["S", "1a", 0.8427, 0.2525, 0.4946], ["S", "1a", 0.9007, 0.5402, 0.3026]], "relaxed_in": "r²SCAN", "starting_structure": "a guess, made by putting other elements into another crystal's structure, and relaxing or resizing it with learned potentials"}, "ground_state": {"method": "r²SCAN", "program": "dft", "energy_above_hull_meV_per_atom": 56, "magnetic_order": "antiferromagnetic"}, "notes_on_the_results": {"notes": ["The conductivity isn't settled, since in 2 of the first 2 pairs of displaced supercells the electrons settled with other magnetic moments than the crystal's at rest.", "The remaining notes are on the crystal's structure and ground state.", "Another structure of this formula, one from the Materials Project in space group P-1, lies 30 meV per atom below the crystal.", "Calculated moments can open a gap as narrow as this crystal's in one that is really a metal, as r²SCAN's do in TaSe₂, though a real gap may also be wider."]}, "run_times": {"this_calculation": ["Drawing of randomly displaced supercells: 6 s on 4 vCPUs (AMD EPYC).", "r²SCAN single point, 4 runs (spin-polarised): from 3.1 min (96 atoms, 18 k-points) to 11 min (160 atoms, 12 k-points) on 16 vCPUs (AMD EPYC), summing to 29 min.", "Together these used 7.7 vCPU-hours."]}}